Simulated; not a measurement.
{"formula": "K2Tl2IrO6", "space_group": "C2/m", "property": "Bader charges", "method": {"name": "r²SCAN, with Bader's analysis of the density", "program": "our DFT code", "known_error": "In our tests on over 100 crystals, our DFT code's and VASP's mean charges of an element differed by 0.01 e in the median, and by about 0.3 e at most, in perchlorates, where our DFT code's match a calculation with all the electrons."}, "notes": ["A Bader charge is not an oxidation state: in a salt it's usually smaller, and in an alloy it also counts how the atoms share the space.", "Our own script averages the atoms' charges, and gives any maximum of the density on a bond between two like atoms of a non-metal or metalloid to those atoms.", "Electrons between the atoms, as in an electride, count as an atom's unless the density has a maximum there.", "The values leave out spin–orbit coupling.", "The remaining notes are on the crystal's structure and ground state.", "Without a U, r²SCAN can turn an insulating oxide or halide with moments into a metal.", "The magnetic orders were compared without spin–orbit coupling, which is strong on Ir, and can change which is lowest.", "r²SCAN can give a metal moments that are too large, or that the real one lacks, and can choose the wrong order."], "caution": "The crystal's structure or ground state is in some doubt; see the notes after the results.", "values": {"mean_charges_e": {"K": 0.85, "Tl": 1.34, "Ir": 1.93, "O": -1.05}, "mean_basin_volumes_Å3": {"K": 19.3, "Tl": 18.3, "Ir": 11.8, "O": 14.3}}, "structure": {"cell": {"a": 5.912, "b": 9.949, "c": 6.386, "beta": 108.29}, "sites": [["K", "4g", 0, 0.1721, 0], ["Tl", "4h", 0, 0.3363, 0.5], ["Ir", "2c", 0, 0, 0.5], ["O", "4i", 0.2209, 0, 0.3226], ["O", "8j", 0.2021, 0.1446, 0.6777]], "relaxed_in": "r²SCAN", "starting_structure": "a calculated one from the Alexandria database"}, "ground_state": {"method": "r²SCAN", "program": "our DFT code", "energy_above_hull_meV_per_atom": 0, "magnetic_order": "ferromagnetic", "kind_of_order_is_decided_in_this_method": false}, "notes_on_the_results": {"notes": ["The basins leave out 3% of the cell, where the density is under 0.001 electrons per bohr³.", "The remaining notes are on the crystal's structure and ground state.", "The magnetic order is undecided, since the lowest states are too close to rank with confidence.", "The ground state's Fermi level lies about 0.4 eV below a gap of about 0.3 eV, with 1 hole between them for every 11 atoms."]}, "run_times": {"this_property": ["Our DFT code, r²SCAN single point with Bader charges (11 atoms, 576 k-points, spin-polarised): 31 s on 16 vCPUs (AMD EPYC)."]}}